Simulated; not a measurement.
{"formula": "CdCoPu2O8", "space_group": "Cmmm", "property": "Bader charges", "method": {"name": "r²SCAN+U (U = 2.3 eV on Co and 1 eV on Pu), with Bader's analysis of the density", "program": "our DFT code", "known_error": "In our tests on over 100 crystals, our DFT code's and VASP's mean charges of an element differed by 0.01 e in the median, and by about 0.3 e at most, in perchlorates, where our DFT code's match a calculation with all the electrons."}, "notes": ["Sites are numbered by element in the order of the structure's list, and are given only where an element's atoms differ by 0.05 e or more.", "A Bader charge is not an oxidation state: in a salt it's usually smaller, and in an alloy it also counts how the atoms share the space.", "Our own script averages the atoms' charges, and gives any maximum of the density on a bond between two like atoms of a non-metal or metalloid to those atoms.", "The values leave out spin–orbit coupling.", "The remaining notes are on the crystal's structure and ground state.", "In our tests on oxides, the gap in r²SCAN with a U missed measured ones by 0.5 eV on average, and was about as often too wide as too narrow.", "r²SCAN+U can choose the wrong magnetic order, or give one to a crystal that really has none."], "caution": "The crystal's structure or ground state is in some doubt; see the notes after the results.", "values": {"mean_charges_e": {"Cd": 1.41, "Co": 1.5, "Pu": 2.7, "O": -1.04}, "charges_of_unlike_sites_e": {"O1": -1.1, "O2": -1.1, "O3": -0.98}, "mean_basin_volumes_Å3": {"Cd": 13.8, "Co": 9.4, "Pu": 14.3, "O": 13.1}}, "structure": {"cell": {"a": 6.612, "b": 6.753, "c": 6.998}, "sites": [["Cd", "2a", 0, 0, 0], ["Co", "2d", 0, 0, 0.5], ["Pu", "4l", 0, 0.5, 0.2552], ["O", "4i", 0, 0.3156, 0], ["O", "4j", 0, 0.3005, 0.5], ["O", "8o", 0.2126, 0, 0.2658]], "relaxed_in": "r²SCAN+U (U = 2.3 eV on Co and 1 eV on Pu)", "starting_structure": "a calculated one from the Alexandria database"}, "ground_state": {"method": "r²SCAN+U", "program": "our DFT code", "energy_above_hull_meV_per_atom": 127, "magnetic_order": "antiferromagnetic"}, "notes_on_the_results": {"notes": ["The remaining notes are on the crystal's structure and ground state.", "The ground state's moments on plutonium are the spins alone, without the orbital moments that spin–orbit coupling brings. The real moments on plutonium, and their order, may be quite different, or they may vanish.", "An order of the f orbitals strains the crystal by up to 0.8% and shifts atoms by up to 0.06 Å, which is averaged out in the structure that is given."]}, "run_times": {"this_property": ["Our DFT code, r²SCAN+U single point with Bader charges (24 atoms, 128 k-points, spin-polarised): 2.1 min on 16 vCPUs (Intel Xeon)."]}}